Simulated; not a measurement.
{"formula": "Cu6Au5Ga", "space_group": "Cmmm", "property": "optical response and colour of a metal", "method": {"name": "r²SCAN", "program": "dft", "known_error": "In our tests on 21 metals, its reflectance near 633 nm missed the measured one by 4 percentage points in the median, but by 19 to 28 in copper, TiN and AuAl₂, and in an earlier test by 38 in VN."}, "notes": ["The spectrum is that of independent particles, without local fields or spin–orbit coupling. The free electrons' damping isn't calculated, but taken as 0.1 eV. The transitions between bands are smeared by 0.1 eV, and their lifetimes, which would smooth peaks and dips, are left out.", "A reflectance is a flat surface's at normal incidence, and the colour is that of its mirror reflection in daylight. They and ε are means over polarisations. The film is free-standing and has that mean ε, and the sunlight is AM1.5G. The sphere is far smaller than the wavelength, and a value for a range is a mean over photon energy.", "r²SCAN puts the filled d bands of Cu and Au too high, so any transitions from them begin too low, in a true metal by some tenths of an eV.", "The lowest plasmon is taken as the first energy at which ε₁ rises through zero with an ε₂ under 2, or under 5 if that zero is sharp."], "structure": {"cell": {"a": 3.984, "b": 11.936, "c": 7.24}, "sites": [["Cu", "4k", 0, 0, 0.2513], ["Cu", "8n", 0, 0.3357, 0.2538], ["Au", "2b", 0.5, 0, 0], ["Au", "4i", 0, 0.1674, 0], ["Au", "4j", 0, 0.1622, 0.5], ["Ga", "2c", 0.5, 0, 0.5]], "relaxed_in": "r²SCAN", "starting_structure": "a calculated one from the Alexandria database"}, "values": {"unscreened_plasma_energy_of_free_electrons_eV": 7.68, "least_unscreened_plasma_energy_over_polarisations_eV": 7.24, "polarisation_of_plasmon_and_onset": "none, as they are those of the mean ε", "lowest_plasmon_eV": null, "interband_onset_eV": null, "reflectance_percent": {"450 nm": 51, "550 nm": 64, "633 nm": 80, "650 nm": 83}, "permittivity_at_633_nm": {"ε1": -12, "ε2": 5.7}, "interband_ε2": {"0.5 eV": 89, "0.75 eV": 35, "1 eV": 17, "1.25 eV": 7.9, "1.5 eV": 4.7, "2 eV": 5.3, "3 eV": 7.8, "5 eV": 5.2}, "plasmonic_quality_−ε1/ε2_at_633_nm": 2.1, "colour_CIELAB": {"L*": 85, "a*": 5, "b*": 13, "C*": 14}, "sunlight_absorbed_by_an_opaque_piece_percent": 20, "daylight_through_a_10_nm_film_percent": 44, "width_of_hyperbolic_range_eV": 0.0, "absorption_of_a_small_sphere_in_water_um2_per_um3": {"400 to 700 nm": 28, "700 to 1350 nm": 1.2}, "mean_interband_ε2_from_800_to_2500_nm": 24}, "ground_state": {"method": "r²SCAN", "program": "dft", "energy_above_hull_meV_per_atom": 15, "magnetic_order": "none"}, "notes_on_the_results": {"notes": ["The free electrons' plasma energy is 7.68 eV (8.0 along a, 7.7 along b and 7.2 along c). The mean ε₁ first rises through zero at 8.37 eV, but with an ε₂ of 3.0 that is too damped to count as a plasmon. With such a loss a zero counts only if its width is under a fifth of its energy, and this one's width is more than that energy. The mean ε has no plasmon up to 22 eV.", "Up to 8 eV, the mean ε₂ of the transitions between bands has a local peak of 8.3 at 3.4 eV. It is already over 1 at 0.3 eV, the lowest energy that is looked at, so no onset is given.", "At 633 nm, depending on the polarisation, it reflects 80% along a, 81% along b and 78% along c, a contrast of 3 points.", "The absorption of a small sphere of it in water has no strong, clear peak between 0.5 and 5 eV, but rises to 82 μm² per μm³ by 5 eV. The sphere's plasmon needs ε₁ near −3.5 and a small ε₂.", "From 6.06 eV to 6.34 eV, ε₁ is negative for one polarisation and positive for another. But to count as hyperbolic it has to be larger in size than ε₂ in both, and no such range is 0.05 eV wide. Within that stretch it comes nearest at 6.16 eV, where ε is −0.37 + 4.6i along a, −0.26 + 4.5i along b and 0.05 + 4.5i along c.", "The remaining notes are on the crystal's structure and ground state.", "The crystal's relaxation began in space group P2/m with 12 atoms in the primitive cell, and ended within 0.03 Å of the higher symmetry of space group Cmmm."]}, "run_times": {"this_property": ["r²SCAN single point with independent-particle optics (12 atoms, 384 k-points, 168 bands, k·p interpolation between the k-points): 3.5 min on 4 vCPUs (AMD EPYC)."]}}